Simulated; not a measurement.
{"material": "amorphous Ni₅₀B₃₅Ta₁₅", "nominal_atomic_percent": {"B": 35.0, "Ni": 50.0, "Ta": 15.0}, "how_its_cells_were_made": "The learned potential PET-MAD-S 1.6 cooled 6 melts of about 100 atoms (starting temperature 3500 to 4000 K) at 98 to 110 K/ps, with its pressure corrected to DFT's, to 45% of their starting temperature, and then to 300 K in a few ps. VASP, in r²SCAN at one k-point, without spin, then relaxed each glass's atoms and volume at 0 K. So fast a quench leaves more disorder than a real glass has, and the composition may really crystallise or unmix.", "cell": "Number 4 of 6. One cell's values scatter about the glass's.", "atoms_in_the_cell": {"B": 35, "Ni": 50, "Ta": 15}, "structure": {"method": "A learned potential's quench, relaxed in r²SCAN by VASP.", "cubic_cell_side_angstrom": 9.985, "positions_angstrom": {"B": [[8.21, 8.5, 7.73], [5.63, 8.9, 5.64], [4.82, 8.8, 7.78], [2.6, 3.98, 2.34], [2.41, 8.45, 2.55], [4.03, 1.25, 2.35], [6.55, 7.52, 0.63], [4.4, 0.43, 8.44], [9.84, 7.97, 8.23], [8.44, 5.01, 0.12], [6.44, 1.98, 0.18], [6.16, 8.13, 2.39], [5.43, 8.9, 1.06], [7.59, 1.51, 7.99], [9.02, 2.59, 7.75], [8.16, 3.94, 6.9], [9.48, 5.21, 3.38], [6.79, 2.99, 3.23], [3.13, 2.59, 3.17], [5.28, 4.04, 9.02], [2.97, 0.44, 9.47], [0.9, 2.89, 0.54], [6.4, 0.15, 4.6], [7.17, 6.29, 5.14], [8.32, 3.96, 3.08], [8.16, 6.74, 0.69], [2.2, 6.7, 9.15], [3.47, 7.49, 8.12], [2.96, 0.1, 5.45], [3.07, 6.71, 5.31], [3.37, 5.47, 1.9], [0.35, 9.93, 0.61], [8.96, 0.14, 1.8], [2.32, 3.98, 6.43], [7.32, 1.6, 4.44]], "Ni": [[1.7, 5.03, 8.06], [9.14, 6.97, 4.29], [1.85, 4.65, 0.54], [0.66, 1.42, 2.02], [7.41, 3.57, 8.79], [1.41, 5.42, 2.97], [2.55, 0.21, 7.5], [5.15, 6.66, 4.98], [0.15, 6.39, 9.44], [9.84, 3.89, 9.11], [6.4, 5.39, 0.15], [1.58, 7.42, 7.23], [1.27, 1.29, 9.47], [4.78, 0.57, 6.44], [2.4, 0.75, 3.62], [0.93, 0.58, 5.6], [9.7, 4.03, 1.61], [4.49, 3.5, 6.62], [7.35, 0.09, 6.43], [8.94, 8.71, 9.93], [3.86, 8.65, 9.76], [4.68, 1.0, 0.44], [6.7, 7.69, 6.74], [8.08, 8.28, 2.12], [9.48, 8.51, 6.14], [1.14, 2.28, 7.36], [3.73, 8.33, 6.2], [3.85, 5.45, 9.58], [6.75, 2.58, 6.35], [1.34, 5.69, 5.4], [6.0, 4.36, 4.57], [6.94, 8.18, 4.27], [5.56, 2.06, 8.37], [7.74, 6.89, 8.8], [3.65, 5.79, 6.94], [2.7, 2.34, 1.14], [4.82, 6.84, 1.54], [0.51, 8.68, 2.18], [5.37, 7.12, 8.71], [2.22, 7.03, 1.13], [8.66, 2.09, 2.97], [8.38, 4.62, 4.98], [2.54, 9.92, 1.36], [2.76, 2.16, 5.62], [8.96, 2.04, 5.66], [7.35, 3.48, 1.32], [3.27, 6.89, 3.36], [1.43, 8.73, 9.35], [9.68, 6.49, 1.83], [0.11, 4.0, 6.5]], "Ta": [[7.12, 5.87, 2.77], [8.73, 1.69, 0.17], [6.24, 5.21, 7.08], [6.58, 9.62, 9.09], [3.14, 2.96, 8.68], [9.1, 6.19, 6.82], [9.64, 0.32, 7.82], [4.86, 3.57, 1.61], [4.98, 2.01, 4.36], [6.6, 0.7, 2.2], [4.42, 9.1, 3.6], [0.88, 3.1, 4.17], [8.97, 9.84, 4.1], [3.58, 4.56, 4.4], [1.5, 8.3, 4.65]]}}, "density": {"method": "The volume that VASP's r²SCAN gave after the learned potential's quench.", "known_error": "Against 31 measured amorphous metals it was 3% high on average, and its root-mean-square error in a change was 9%.", "g_per_cm3": 10.1}, "resistivity": {"method": "Calculated by the Kubo–Greenwood formula, in r²SCAN without spin, by our plane-wave PAW DFT code, at 500 eV on a shifted 3×3×3 mesh. The formula's delta function is broadened to a half-width of 0.1 eV at 1/e of its height. The conductivity is averaged over the axes. The structure is VASP's relaxed one, with no thermal motion, so the temperature enters only by the Fermi function. Spin–orbit coupling, localisation beyond the cell, and a real sample's impurities, voids and surfaces are left out.", "known_error": "It narrowly missed our bar on 93 measured amorphous metals with under 40% of Mn, Fe and Co. It was about 10% low on average, and the root-mean-square error of the logarithm was 26% (32% among films), against 53% for one constant. By a split made afterwards, the 71 that are based on transition metals give 21% against 28%, with 83% of clearly different pairs in the right order, where our bar is 85%. All ten that measure over 300 µΩ cm came out at 0.4 to 0.7 of that. Only one of the 93 held nitrogen, and none was a boride or phosphide of an early transition metal.", "at_300_k_microohm_cm": 171.0, "at_other_broadenings_microohm_cm": {"0.05 eV": 180.0, "0.2 eV": 179.0, "0.4 eV": 182.0}, "notes_on_the_results": {"cautions": ["Among the checked alloys that were calculated at 100 to 200 µΩ cm, one constant did as well as this method (22%), so a small difference from another such alloy may not be real."]}}, "density_of_states": {"method": "Our sums over the same levels, in r²SCAN without spin, by our plane-wave PAW DFT code, each broadened by exp(−x²/s²) with s = 0.15 eV, and counting both spins.", "known_error": "It wasn't checked against measurements. A measured Sommerfeld coefficient is larger than the bare one, by the electrons' coupling to vibrations and spins.", "at_the_fermi_level_per_ev_and_atom": 0.49}, "run_times": ["r²SCAN ground state and Kubo–Greenwood sums in our DFT code (100 atoms): 166 s on 16 vCPUs (AMD EPYC)."]}